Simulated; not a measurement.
{"formula": "Sc5GaTe4", "space_group": "I4/m", "property": "relaxed structure and formation energy", "method": {"name": "r²SCAN", "program": "dft", "known_error": "On compounds other than oxides and halides in our tests, it missed measured formation enthalpies by 0.06 eV per atom and volumes by 1.6% on average. Its competing phases and elements may have used any of our builds. Put on one zero, their energies agreed within 0.13 meV per atom in nine of ten, but about one magnetic run in fifty ended in another state."}, "notes": ["A learned potential took the relaxation's first steps, and DFT finished it. No distortion of lower symmetry was looked for, except any that an order of spins or orbitals brings, so the crystal may be unstable against one.", "The values with spin–orbit coupling rest on a further run, with no atom moved. All the others leave it out.", "The hull is built from a list of measured and predicted phases of these elements, in the same method. Most of those were relaxed by a learned potential and then loosely by DFT, which in a few left the potential's cell as it was.", "In our tests the cohesive energies of 22 transition metals missed by 0.4 eV per atom on average, and a compound carries its elements' errors in proportion.", "The states at the Fermi level are averaged over about 0.1 eV.", "A label such as Sc1 counts that element's sites, in the structure's order.", "The formation energy is relative to hcp Sc (ferromagnetic in r²SCAN, unlike the real metal; the moments lower that metal by about 40 meV per Sc atom), α-Ga and trigonal Te.", "Our list of phases has no other structure of this formula, so none was compared."], "structure": {"cell": {"a": 9.245, "c": 5.804}, "sites": [["Sc", "2a", 0, 0, 0], ["Sc", "8h", 0.2269, 0.4058, 0], ["Ga", "2b", 0, 0, 0.5], ["Te", "8h", 0.0932, 0.6958, 0]], "relaxed_in": "r²SCAN", "before_relaxation": {"source": "a calculated one from the Alexandria database", "space_group": "I4/m", "cell": {"a": 9.247, "c": 5.812}, "sites": [["Sc", "2a", 0, 0, 0], ["Sc", "8h", 0.2254, 0.4043, 0], ["Ga", "2b", 0, 0, 0.5], ["Te", "8h", 0.0923, 0.6952, 0]]}}, "values": {"formation_energy_eV_per_atom": -1.195, "energy_above_hull_meV_per_atom": 38, "cohesive_energy_eV_per_atom": 4.4, "band_gap_eV": 0.0, "states_at_fermi_level_per_eV_per_atom": 0.45, "unenhanced_sommerfeld_coefficient_mJ_per_K2_per_mol_of_atoms": 1.06, "density_g_per_cm3": 5.39, "volume_Å3_per_atom": 24.8, "magnetic_order": "none", "formation_energy_with_spin_orbit_eV_per_atom": -1.187, "band_gap_with_spin_orbit_eV": 0.0, "states_at_fermi_level_with_spin_orbit_per_eV_per_atom": 0.45, "dimensions_of_bonding": 3, "is_polar": false, "nearest_neighbours_Å": {"Sc–Ga": 2.67, "Sc–Te": 2.92}, "neighbours": {"Sc1": "2 Ga at 2.90 Å and 4 Te at 2.94 Å", "Sc2": "1 Ga at 2.67 Å and 5 Te at 2.92 to 3.10 Å", "Ga": "6 Sc (4 at 2.67 and 2 at 2.90 Å) [octahedron]", "Te": "6 Sc at 2.92 to 3.10 Å"}, "shortest_distances_of_other_pairs_Å": {"Sc–Sc": 3.78}, "lowest_mixture_of_other_formulas": [{"formula": "Sc5Te6", "space_group": "P-3m1", "share_of_atoms": 0.55, "formation_energy_eV_per_atom": -1.433, "structure_is_by_analogy": true}, {"formula": "Sc5Ga2Te2", "space_group": "Cmce", "share_of_atoms": 0.45, "formation_energy_eV_per_atom": -0.989, "structure_is_from": "Alexandria"}], "energy_above_that_mixture_meV_per_atom": 38}, "notes_on_the_results": {"notes": ["Through its 4 Te, Sc1 shares edges with 4 Sc, and corners with 12 Sc (Sc–Te–Sc 85 to 172°). Through its 5 Te, Sc2 shares edges with 8 Sc, and corners with 9 Sc (Sc–Te–Sc 79 to 176°). That count leaves out Ga.", "The relaxed crystal is itself among the listed phases, one from Alexandria.", "No lower state came from starting with parallel or opposed spins."]}, "run_times": {"relaxation_and_ground_state": ["The learned potential PET-MAD, first guess at the structure, which DFT may not use (10 atoms): 10 s on 4 vCPUs (AMD EPYC).", "r²SCAN single point, 7 runs (10 atoms): from 11 s (192 k-points, light settings) to 22 s (360 k-points) on 4 vCPUs (AMD EPYC), summing to 1.9 min.", "r²SCAN single point, 6 runs (spin-polarised, light settings): from 11 s (10 atoms, 160 k-points) to 43 s (20 atoms, 96 k-points) on 16 vCPUs (AMD EPYC), summing to 2.0 min.", "r²SCAN relaxation (10 atoms, 160 k-points, 5 steps): 9 s on 16 vCPUs (AMD EPYC).", "r²SCAN single point with band energies (10 atoms, 180 k-points, bands at 125 k-points): 11 s on 16 vCPUs (AMD EPYC).", "r²SCAN single point with density of states (10 atoms, 5×5×5 k-mesh, 10×10×10 k-mesh for the density of states): 13 s on 16 vCPUs (Intel Xeon).", "r²SCAN+SOC single point with density of states (10 atoms, 5×5×5 k-mesh, 10×10×10 k-mesh for the density of states): 32 s on 16 vCPUs (AMD EPYC).", "Together these used 58 vCPU-minutes."]}}